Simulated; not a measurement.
{"formula": "YAuGeTe3", "space_group": "P2_1/m", "property": "effective masses", "method": {"name": "r²SCAN+rVV10 without spin–orbit coupling or phonons, as the bare bands' conductivity masses, averaged over each edge's carriers at 300 K", "program": "The DFT code and BoltzTraP2 26.3.1", "known_error": "In our tests against HSE06 with spin–orbit coupling, r²SCAN's mean masses were 8% off for the electrons of 12 semiconductors and 13% off for the holes of nine, which were mostly too light."}, "notes": ["A carrier's mass is the harmonic mean over directions.", "The distance to the next band is the least at one k-point, among the states within 0.1 eV of the edge.", "Spin–orbit coupling on its heavy atoms can change the masses markedly.", "Coordinates of k are in the reciprocal axes of the conventional cell.", "The remaining notes are on the crystal's structure and ground state.", "Without spin–orbit coupling, a narrow gap in r²SCAN+rVV10 of a compound of Sb, Te, Hg or Tl can be too wide as well as too narrow.", "With spin–orbit coupling a gap in r²SCAN+rVV10 is usually too narrow, so it needn't be nearer the real one than the gap without."], "values": {"electron_mass_mₑ": 0.28, "electron_masses_by_direction_mₑ": {"along b": 0.19, "along [10−1]": 0.21, "at 11° from [101]": 1.4}, "electron_density_of_states_mass_mₑ": 0.5, "effective_density_of_conduction_states_at_300_K_per_cm3": 9e+18, "conduction_bottom_at": "near k = (0.13, 0, 0.09)", "distance_to_the_next_conduction_band_eV": 0.26, "hole_mass_mₑ": 0.42, "hole_masses_by_direction_mₑ": {"along b": 0.21, "at 12° from [10−1]": 0.54, "at 21° from the normal to the bc plane": 1.7}, "hole_density_of_states_mass_mₑ": 1.6, "effective_density_of_valence_states_at_300_K_per_cm3": 5.2e+19, "valence_top_at": "near k = (0.01, 0.03, 0.49)", "distance_to_the_next_valence_band_eV": 0.01}, "structure": {"cell": {"a": 8.353, "b": 4.267, "c": 10.179, "beta": 105.97}, "sites": [["Y", "2e", 0.231, 0.25, 0.178], ["Au", "2e", 0.628, 0.25, 0.5966], ["Ge", "2e", 0.8696, 0.25, 0.3054], ["Te", "2e", 0.0648, 0.25, 0.864], ["Te", "2e", 0.1976, 0.25, 0.4802], ["Te", "2e", 0.5215, 0.25, 0.8255]], "relaxed_in": "r²SCAN+rVV10", "starting_structure": "a calculated one from the Open Quantum Materials Database"}, "ground_state": {"method": "r²SCAN+rVV10", "program": "dft", "energy_above_hull_meV_per_atom": 113, "magnetic_order": "none"}, "run_times": {"this_property": ["r²SCAN+rVV10 single point with band energies, 6 runs (12 atoms, 60 k-points): from 11 s (bands at 50 k-points) to 26 s (bands at 320 k-points) on 16 vCPUs (AMD EPYC), summing to 2.0 min.", "r²SCAN+rVV10 single point with band energies (12 atoms, 60 k-points, bands at 2 k-points): 17 s on 4 vCPUs (AMD EPYC).", "BoltzTraP2, band interpolation and Boltzmann transport (12 atoms, 6 bands, 754 irreducible k-points): 27 s on 4 vCPUs (AMD EPYC).", "Together these used 34 vCPU-minutes."]}}